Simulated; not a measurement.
{"material": "amorphous Hf₉₃Pb₇ oxide", "nominal_atomic_percent": {"Hf": 31.74, "O": 65.87, "Pb": 2.39}, "how_its_cells_were_made": "The learned potential PET-MAD-S 1.6 cooled 6 melts of about 100 atoms (starting temperature 4300 to 4500 K) at 96 to 99 K/ps, with its pressure corrected to DFT's, to 45% of their starting temperature, and then to 300 K in a few ps. VASP, in r²SCAN+rVV10 without spin, then relaxed each glass's atoms and volume at 0 K. Springs kept the hot anions from pairing. So fast a quench leaves more disorder than a real glass has, and the composition may really crystallise or unmix.", "cell": "Number 3 of 6. One cell's values scatter about the glass's.", "atoms_in_the_cell": {"Hf": 32, "O": 66, "Pb": 2}, "structure": {"method": "A learned potential's quench, last relaxed in r²SCAN+rVV10 by our DFT code.", "cubic_cell_side_angstrom": 10.904, "positions_angstrom": {"Hf": [[6.08, 0.68, 2.8], [4.67, 1.26, 7.89], [6.41, 9.83, 5.39], [7.82, 8.63, 2.55], [10.89, 6.81, 9.64], [10.76, 0.58, 10.65], [0.41, 9.3, 7.9], [4.81, 8.18, 1.91], [9.9, 3.99, 10.19], [5.99, 2.65, 10.63], [10.79, 4.8, 6.43], [8.09, 7.16, 6.81], [1.89, 8.58, 1.54], [1.65, 3.49, 1.32], [10.13, 5.51, 2.32], [3.19, 1.86, 4.38], [3.0, 6.67, 7.21], [2.21, 5.8, 4.03], [4.78, 4.15, 2.59], [9.35, 10.78, 5.24], [8.42, 2.69, 1.83], [7.33, 10.43, 10.66], [0.36, 0.57, 3.01], [5.0, 8.94, 8.23], [3.7, 5.67, 10.29], [2.63, 9.12, 4.95], [3.03, 0.32, 10.58], [1.69, 3.18, 8.77], [7.63, 3.78, 4.87], [10.44, 7.77, 4.64], [5.89, 4.66, 7.87], [5.47, 6.47, 4.81]], "O": [[3.54, 4.16, 0.88], [1.28, 5.3, 2.2], [10.08, 1.42, 4.31], [8.13, 3.21, 10.61], [4.98, 10.81, 4.34], [1.12, 10.36, 9.46], [3.46, 7.1, 0.77], [4.24, 7.15, 8.88], [6.61, 7.21, 1.68], [5.42, 10.51, 6.99], [5.57, 5.05, 10.08], [8.52, 9.2, 0.84], [9.32, 3.71, 5.86], [2.93, 4.89, 8.56], [3.07, 3.96, 3.95], [1.35, 7.8, 3.52], [10.27, 10.72, 7.01], [6.21, 8.09, 6.62], [6.05, 8.23, 3.92], [10.35, 3.61, 1.3], [0.74, 7.59, 0.35], [9.81, 8.2, 8.72], [7.48, 5.83, 8.17], [1.77, 5.58, 6.02], [2.88, 1.64, 8.78], [0.88, 8.74, 5.93], [1.62, 1.82, 0.13], [3.88, 1.93, 6.19], [4.78, 5.66, 6.6], [1.42, 7.4, 8.38], [4.14, 10.48, 9.1], [2.04, 0.11, 4.39], [7.47, 5.98, 5.37], [1.62, 2.16, 2.86], [0.98, 3.23, 7.01], [10.35, 5.07, 8.5], [6.36, 3.65, 1.5], [9.32, 7.29, 2.93], [9.99, 6.75, 6.4], [1.0, 10.37, 1.29], [3.45, 7.15, 5.14], [9.05, 0.09, 9.78], [4.61, 2.12, 3.02], [3.31, 8.8, 6.91], [7.13, 1.21, 1.03], [1.15, 4.5, 10.4], [9.63, 5.86, 0.22], [7.65, 0.42, 6.11], [3.43, 8.91, 3.09], [7.61, 10.4, 3.66], [5.87, 4.57, 4.19], [3.47, 9.55, 0.68], [10.7, 2.3, 9.44], [4.52, 1.45, 0.33], [0.01, 5.67, 4.29], [8.67, 4.36, 3.04], [6.54, 1.03, 9.3], [8.6, 8.72, 5.43], [6.72, 3.37, 6.65], [9.86, 1.14, 1.53], [4.29, 6.17, 3.03], [6.05, 9.84, 1.6], [5.15, 3.02, 8.79], [10.39, 9.73, 3.76], [7.38, 2.15, 3.55], [6.53, 8.94, 9.56]], "Pb": [[8.46, 1.62, 7.94], [7.37, 6.8, 10.48]]}}, "density": {"method": "The volume that VASP's r²SCAN+rVV10 gave after the learned potential's quench.", "known_error": "It was 4% from the measured density (root mean square) in 45 oxide glasses and dense films.", "g_per_cm3": 9.2}, "thermal_conductivity": {"method": "Calculated by the harmonic theory of Allen and Feldman, in r²SCAN+rVV10 without spin, by our plane-wave PAW DFT code. That relaxed the cell's atoms again at its volume, to 0.003 eV/Å, and found its force constants by perturbation theory, at 500 eV and Γ. They were interpolated to 4×4×4 wavevectors, with the long-ranged forces of the Born charges. A mode's diffusivity sums its couplings to the others by the heat flux, and we gave that sum's delta function a Gaussian's standard deviation of 1.1 meV, which is four spacings of the lower half of the modes. The modes have Bose–Einstein statistics, and the structure is frozen at every temperature. Anharmonicity, the long free paths of sound waves, any electrons' heat and a film's interfaces are left out.", "known_error": "It usually reads low, and it failed its check on films. For about 55 bulk oxide glasses at room temperature, it gave a median 0.8 of the measured value, and 0.65 to 1.1 for eight in ten. About a quarter of those were measured as diffusivities, which we multiplied by our own heat capacities. For 19 oxide and nitride films the median was 0.8 too, but that range was 0.5 to 1.6, and it predicted the changes between one laboratory's films no better than assuming none. In–Zn and In–Ga–Zn oxides read 0.45 to 0.75, and no oxide of Hf or Zr could be checked. Other temperatures are nearly unchecked, and the cold values can be much lower still, as Si₃N₄'s was at 100 K.", "cautions": ["Some of these results are doubtful; see the notes after them."], "at_300_k_w_per_m_k": 0.778, "along_x_y_and_z_at_300_k_w_per_m_k": [0.759, 0.728, 0.848], "by_temperature_w_per_m_k": {"100 K": 0.394, "150 K": 0.534, "200 K": 0.641, "250 K": 0.721, "300 K": 0.778, "400 K": 0.851, "500 K": 0.891, "600 K": 0.916}, "notes_on_the_results": {"cautions": ["In this cell, some interpolated modes away from Γ are imaginary, and are left out."]}}, "dielectric_response": {"method": "Perturbation theory in r²SCAN+rVV10 by our DFT code, on a shifted 2×2×2 mesh, with the ions' part from the harmonic modes at Γ. One soft mode can dominate that part in a cell.", "known_error": "These weren't themselves checked against measurements. In 356 oxide cells both constants were a median 2% above those of a method in VASP, whose static constant erred by about 25% against measured oxides. That one was 1.6 to 1.8 times too high for five of nine films with much La or Zr, and only 0.4 to 0.6 of the four highest measured constants, those of Nb₂O₅, SrTa₂O₆, LaLuO₃ and a bismuth borate.", "electronic_dielectric_constant": 4.34, "static_dielectric_constant": 21.0, "mean_born_charges_e": {"Hf": 4.99, "O": -2.52, "Pb": 3.3}}, "run_times": ["r²SCAN+rVV10 relaxation, perturbation theory with a field and Allen–Feldman sums in our DFT code (100 atoms): 860 s on 16 vCPUs (AMD EPYC)."]}